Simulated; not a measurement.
{"material": "MnZn₃ on 6H-SiC(000-1)", "family": "contacts to silicon carbide", "design": {"semiconductor": "6H-SiC", "face": "(000-1)", "contact": "MnZn3"}, "method": "Our DFT code. The contact is strained by up to 7% to fit the semiconductor's face, in up to eight orientations. For each, the learned potential PET-MAD searches where the two crystals end and how their outer atoms lie. Cells are ranked by its interface energy plus its energy for straining 1 nm of the contact. The lowest four, of those within 0.4 J/m² of the lowest, are relaxed in r²SCAN with PAW at 480 eV. Each alternates semiconductor and contact, with no vacuum and two interfaces, which are searched separately. Unless the face is polar, its barrier is the mean of the two. The electrostatic potential in the semiconductor's middle places the bulk's HSE06 band edges against r²SCAN's Fermi level, and the result is the mean over the cells. A cell's k-mesh is shifted to leave out the zone's centre and its other high-symmetry points, so that r²SCAN's narrow gap holds the Fermi level back less. VASP supplied the edges' small steps from the k-mesh to the true extrema, and the valence edge's rise by spin–orbit coupling.", "check_against_measurements": {"summary": "This method failed its comparison with measurements on such contacts. Against 8 published barriers of cleanly laid or reacted contacts on bare 6H-SiC, it was 0.39 eV off (root mean square), and 0.18 eV too high on average. Seven more, on oxygen-covered 3C-SiC, were 0.71 eV too low. Over all 15, the difference between two contacts was 0.51 eV off, which is worse than the 0.41 eV of predicting none, and had the right sign in only 12 of 23 pairs that differ by 0.2 eV or more. Most compounds, and interface energies, are unchecked. The calculated gaps are 0.11 to 0.14 eV under the measured ones in Hara's thesis (Kyoto University). So these values are this method's, and aren't known to be a real contact's.", "properties": {}}, "no_result": "2 of its 2 cells gave no result, as their electrons didn't reach self-consistency, their distances or energies were impossible, or their runs were lost.", "run_times": ["structure search with the learned potential PET-MAD, 2 runs (85 to 127 atoms): 326 to 1,109 s each on 16 vCPUs (AMD EPYC).", "r²SCAN relaxation in our DFT code, 2 runs (85 to 127 atoms): 4,432 to 4,640 s each on 16 vCPUs (Intel Xeon).", "a step, with no result, 2 runs: 7,005 to 7,844 s each on 16 vCPUs (Intel Xeon)."]}